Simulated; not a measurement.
{"formula": "C8H12ClNO6", "space_group": "P-1", "property": "electric field gradients and quadrupole couplings", "method": {"name": "r²SCAN+rVV10", "program": "dft", "known_error": "In our tests on 74 crystals, 83 quadrupole couplings of various elements lay typically 10% from the measured ones, and within 25% four times in five, though small ones can be far off."}, "notes": ["The gradients are for atoms at rest. Vzz is the tensor's principal value of largest size. A coupling is the size of eQVzz/h, for the isotope's tabulated quadrupole moment Q (Stone, IAEA, INDC(NDS)-0833, 2021). A site's number counts its element's sites in the structure's order.", "Our tests had no ²H, and no ¹⁴N in a molecule. Where water or a CH₃, NH₃ or NH₄ group turns, a measured coupling is an average, and can be far smaller.", "The remaining notes are on the crystal's structure and ground state.", "In a crystal of molecules, the gap in r²SCAN+rVV10 was typically 35 to 45% narrower than by G₀W₀ in our tests."], "caution": "Some of these results are doubtful; see the notes after them.", "values": {"sites": {"C1": {"Vzz_1e21_V_per_m2": -3.32, "asymmetry": 0.53}, "C2": {"Vzz_1e21_V_per_m2": 1.89, "asymmetry": 0.24}, "C3": {"Vzz_1e21_V_per_m2": -3.03, "asymmetry": 0.72}, "C4": {"Vzz_1e21_V_per_m2": 2.21, "asymmetry": 0.53}, "C5": {"Vzz_1e21_V_per_m2": -0.87, "asymmetry": 0.88}, "C6": {"Vzz_1e21_V_per_m2": 3.99, "asymmetry": 0.2}, "C7": {"Vzz_1e21_V_per_m2": 2.18, "asymmetry": 0.28}, "C8": {"Vzz_1e21_V_per_m2": 2.14, "asymmetry": 0.18}, "H1": {"Vzz_1e21_V_per_m2": 2.83, "asymmetry": 0.08, "isotope": "2H", "quadrupole_coupling_size_MHz": 0.196, "highest_NQR_line_MHz": 0.151}, "H2": {"Vzz_1e21_V_per_m2": 2.65, "asymmetry": 0.03, "isotope": "2H", "quadrupole_coupling_size_MHz": 0.183, "highest_NQR_line_MHz": 0.139}, "H3": {"Vzz_1e21_V_per_m2": 2.68, "asymmetry": 0.07, "isotope": "2H", "quadrupole_coupling_size_MHz": 0.186, "highest_NQR_line_MHz": 0.142}, "H4": {"Vzz_1e21_V_per_m2": 3.66, "asymmetry": 0.13, "isotope": "2H", "quadrupole_coupling_size_MHz": 0.253, "highest_NQR_line_MHz": 0.198}, "H5": {"Vzz_1e21_V_per_m2": 2.93, "asymmetry": 0.05, "isotope": "2H", "quadrupole_coupling_size_MHz": 0.202, "highest_NQR_line_MHz": 0.154}, "H6": {"Vzz_1e21_V_per_m2": 3.46, "asymmetry": 0.15, "isotope": "2H", "quadrupole_coupling_size_MHz": 0.239, "highest_NQR_line_MHz": 0.188}, "H7": {"Vzz_1e21_V_per_m2": 2.73, "asymmetry": 0.03, "isotope": "2H", "quadrupole_coupling_size_MHz": 0.189, "highest_NQR_line_MHz": 0.143}, "H8": {"Vzz_1e21_V_per_m2": 2.71, "asymmetry": 0.07, "isotope": "2H", "quadrupole_coupling_size_MHz": 0.187, "highest_NQR_line_MHz": 0.143}, "H9": {"Vzz_1e21_V_per_m2": 2.68, "asymmetry": 0.03, "isotope": "2H", "quadrupole_coupling_size_MHz": 0.185, "highest_NQR_line_MHz": 0.14}, "H10": {"Vzz_1e21_V_per_m2": 3.12, "asymmetry": 0.04, "isotope": "2H", "quadrupole_coupling_size_MHz": 0.216, "highest_NQR_line_MHz": 0.164}, "H11": {"Vzz_1e21_V_per_m2": 2.85, "asymmetry": 0.08, "isotope": "2H", "quadrupole_coupling_size_MHz": 0.197, "highest_NQR_line_MHz": 0.151}, "H12": {"Vzz_1e21_V_per_m2": 2.85, "asymmetry": 0.07, "isotope": "2H", "quadrupole_coupling_size_MHz": 0.197, "highest_NQR_line_MHz": 0.151}, "O1": {"Vzz_1e21_V_per_m2": 19.3, "asymmetry": 0.01, "isotope": "17O", "quadrupole_coupling_size_MHz": 12.0, "highest_NQR_line_MHz": 3.59}, "O2": {"Vzz_1e21_V_per_m2": 14.8, "asymmetry": 0.9, "isotope": "17O", "quadrupole_coupling_size_MHz": 9.17, "highest_NQR_line_MHz": 2.46}, "O3": {"Vzz_1e21_V_per_m2": 15.0, "asymmetry": 0.85, "isotope": "17O", "quadrupole_coupling_size_MHz": 9.31, "highest_NQR_line_MHz": 2.52}, "O4": {"Vzz_1e21_V_per_m2": 20.1, "asymmetry": 0.07, "isotope": "17O", "quadrupole_coupling_size_MHz": 12.4, "highest_NQR_line_MHz": 3.72}, "O5": {"Vzz_1e21_V_per_m2": 19.3, "asymmetry": 0.01, "isotope": "17O", "quadrupole_coupling_size_MHz": 11.9, "highest_NQR_line_MHz": 3.58}, "O6": {"Vzz_1e21_V_per_m2": 19.5, "asymmetry": 0.03, "isotope": "17O", "quadrupole_coupling_size_MHz": 12.1, "highest_NQR_line_MHz": 3.62}, "N": {"Vzz_1e21_V_per_m2": 1.75, "asymmetry": 0.4, "isotope": "14N", "quadrupole_coupling_size_MHz": 0.865, "highest_NQR_line_MHz": 0.736}, "Cl": {"Vzz_1e21_V_per_m2": 0.82, "asymmetry": 0.63, "Vzz_axis": "towards a neighbouring O", "isotope": "35Cl", "quadrupole_coupling_size_MHz": 1.63, "highest_NQR_line_MHz": 0.865}}}, "structure": {"cell": {"a": 7.364, "b": 8.09, "c": 8.897, "alpha": 107.63, "beta": 94.64, "gamma": 103.4}, "sites": [["C", "2i", 0.0279, 0.199, 0.1879], ["C", "2i", 0.0544, 0.2311, 0.0461], ["C", "2i", 0.1697, 0.158, 0.2726], ["C", "2i", 0.2214, 0.2202, 0.9848], ["C", "2i", 0.2471, 0.2532, 0.8292], ["C", "2i", 0.2369, 0.4424, 0.8418], ["C", "2i", 0.3346, 0.143, 0.2111], ["C", "2i", 0.36, 0.1742, 0.0675], ["H", "2i", 0.0606, 0.7441, 0.0203], ["H", "2i", 0.1355, 0.1565, 0.7329], ["H", "2i", 0.0976, 0.459, 0.863], ["H", "2i", 0.1454, 0.8411, 0.6673], ["H", "2i", 0.1927, 0.3757, 0.5929], ["H", "2i", 0.2088, 0.0602, 0.4434], ["H", "2i", 0.2242, 0.594, 0.6926], ["H", "2i", 0.3426, 0.5444, 0.9382], ["H", "2i", 0.3825, 0.2336, 0.797], ["H", "2i", 0.4082, 0.5022, 0.6778], ["H", "2i", 0.4411, 0.1047, 0.2745], ["H", "2i", 0.4871, 0.1575, 0.0178], ["O", "2i", 0.1153, 0.5945, 0.4062], ["O", "2i", 0.1396, 0.7968, 0.7577], ["O", "2i", 0.1319, 0.1328, 0.4137], ["O", "2i", 0.2946, 0.8992, 0.5095], ["O", "2i", 0.2704, 0.7343, 0.2346], ["O", "2i", 0.4478, 0.6676, 0.4329], ["N", "2i", 0.2689, 0.4818, 0.691], ["Cl", "2i", 0.2814, 0.7218, 0.3929]], "relaxed_in": "r²SCAN+rVV10", "starting_structure": "a measured one from the Crystallography Open Database"}, "ground_state": {"method": "r²SCAN+rVV10", "program": "dft", "energy_above_hull_meV_per_atom": 452, "magnetic_order": "none"}, "notes_on_the_results": {"notes": ["By Löwdin's projections, Cl's p orbital along the axis of Vzz holds 1.02 electrons, and the two across it 1.00 each on average. These counts move charge from anions to cations, so they compare only between sites with like neighbours, and to about 0.03 electron. In our tests an imbalance of under 0.2 electron followed the gradient poorly.", "Where the asymmetry is near 1, Vzz's sign and axis say little.", "The remaining notes are on the crystal's structure and ground state.", "Its volume ends 5% smaller than in the measured structure from which it began. The calculation leaves out thermal and zero-point expansion."]}, "run_times": {"this_property": ["r²SCAN+rVV10 single point with electric field gradients (56 atoms, 96 k-points): 16 s on 16 vCPUs (AMD EPYC).", "r²SCAN+rVV10 single point (56 atoms, 96 k-points): 23 s on 16 vCPUs (AMD EPYC).", "Together these used 10 vCPU-minutes."]}}